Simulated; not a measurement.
{"formula": "WMoCo2P4", "space_group": "P-6m2", "property": "orbital make-up of the electronic states", "method": {"name": "r²SCAN, with Löwdin's projections of the states", "program": "our DFT code", "known_error": "In our tests on 61 crystals, our DFT code and VASP agreed within 0.05 eV on a centre and 1 point on a share nine times in ten, but another choice of orbitals often changes a share by 10 to 60% of itself, and typically moves a centre by 0.1 eV, or by 0.3 for an early metal's d and 0.7 for a metal's p."}, "notes": ["Our DFT code projects the states on free atoms' orbitals, made orthogonal by Löwdin's method, and our own script averages over energy, so counts and shares are approximate.", "A shell's centre is the mean energy of the middle 80% of its filled states, over all its element's atoms, and its marks are the means around their 10% and 90% points. Its count includes its share of the bonds, so a formally empty shell has one too.", "Energies are from the Fermi level, and states are counted down to −12 eV, or −17 for W 5d, Mo 4d and P 3p. A shell may have gaps between its marks, so its centre is a mean and needn't be a level. Weight in a distant band can pull a mark far out, and the centre too.", "Densities of states are of both spins, and are converged to about 5%, except beside narrow peaks and in dips. Those at the Fermi level are averaged over about 0.1 eV, so beside a steep edge they take in its tail.", "The rest of the states lies in shells that aren't named, such as most elements' outer s, or in no orbital, as between the atoms. Most metals' empty p shells aren't projected on, so their neighbours' counts and shares take in part of that weight.", "These states are calculated without spin–orbit coupling, which would split W 5d."], "structure": {"cell": {"a": 3.292, "c": 11.132}, "sites": [["W", "1a", 0, 0, 0], ["Mo", "1b", 0, 0, 0.5], ["Co", "2g", 0, 0, 0.2502], ["P", "2h", "1/3", "2/3", 0.1414], ["P", "2i", "2/3", "1/3", 0.3586]], "relaxed_in": "r²SCAN", "starting_structure": "a calculated one from the Open Quantum Materials Database"}, "values": {"filled_shells": {"W 5d": {"electrons_per_atom": 5.2, "centre_eV": -3.6, "lower_mark_eV": -8.5, "upper_mark_eV": -1.0}, "Mo 4d": {"electrons_per_atom": 5.5, "centre_eV": -3.3, "lower_mark_eV": -7.9, "upper_mark_eV": -0.9}, "Co 3d": {"electrons_per_atom": 8.0, "centre_eV": -2.32, "lower_mark_eV": -5.1, "upper_mark_eV": -0.8}, "P 3p": {"electrons_per_atom": 3.5, "centre_eV": -4.97, "lower_mark_eV": -7.6, "upper_mark_eV": -2.3}}, "states_at_the_fermi_level_per_eV_per_atom": 0.46, "mean_states_per_eV_per_atom_in_ranges_from_the_fermi_level": {"−1.5 to 0 eV": 0.74, "−0.3 to 0 eV": 0.43, "0 to 0.3 eV": 0.41, "0 to 1.5 eV": 0.37}, "shares_at_the_fermi_level_percent": {"Co 3d": 44, "P 3p": 24, "Mo 4d": 14, "W 5d": 12, "the rest": 6}, "states_at_the_fermi_level_per_eV_per_atom_of_its_element": {"W 5d": 0.45, "Mo 4d": 0.52, "Co 3d": 0.8, "P 3p": 0.22}}, "ground_state": {"method": "r²SCAN", "program": "our DFT code", "energy_above_hull_meV_per_atom": 0, "magnetic_order": "none"}, "notes_on_the_results": {"notes": ["Within 1.5 eV of the Fermi level the density of states, per eV and atom and averaged over about 0.1 eV, is highest (1.40) at −1.35 eV. It stays above half of that from −2.12 to −0.93 eV, which reaches beyond those 1.5 eV. Within 1.5 eV of the Fermi level it is lowest (0.21) at +0.70 eV."]}, "run_times": {"this_property": ["Our DFT code, r²SCAN single point with density of states (8 atoms, 576 k-points, 3,174-point k-mesh for the density of states): 59 s on 4 vCPUs (AMD EPYC)."]}}